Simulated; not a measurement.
{"film": "Ni2Si", "face": "δ-Ni₂Si(100)", "precursor": "Ni(iPr-amd)2", "co_reactants": ["SiCl4", "H2"], "abbreviations": {"HiPr-amd": "N,N'-diisopropylacetamidine, C8H18N2", "iPr-amd": "N,N'-diisopropylacetamidinate, C8H17N2"}, "about": "A calculated cycle of thermal atomic layer deposition (ALD), in growth on one face of the film itself, so it says nothing of nucleation on another material. Its values are calculated, and use a measurement only where they say so. The precursor and the process may never have been tried, and volatility wasn't calculated. * marks an adsorbed species, (g) a gas and (s) a solid. Formulas show which atoms are joined, and no multiple bonds.", "caveat": "In rev-vdW-DF2's tests of this slab with Cl, CO and an adatom, a finer k-mesh than the energies' moved an energy of adsorption by up to 0.007 eV (0.5%), a wider cell (where the site was the same) by 0.009 eV (0.7%), and more held layers by 0.07 eV (5.0%), where the percentages are of those energies' mean size. The film is taken to be this form of the crystal, though it may grow in another, or be amorphous.", "series": ["Thermal ALD on δ-Ni₂Si(100) with SiCl4 and then H2, in which the metal's precursor changes", "Thermal ALD on δ-Ni₂Si(100) from Ni(iPr-amd)2, in which the co-reactant changes", "Thermal ALD from Ni(iPr-amd)2 and SiCl4 and then H2, in which the film or its face changes"], "conditions": "Ni(iPr-amd)2 at 10 Pa for 2 s, then SiCl4 at 100 Pa for 10 s, then H2 at 100 Pa for 10 s, each followed by 5 s in vacuum.", "method": {"slab": "The slab was cut from the crystal at rev-vdW-DF2's lattice (a = 5.016, b = 3.715, c = 7.040 Å), and is 6.9 Å thick, with its lowest 44% of atoms held and Ni outermost. In rev-vdW-DF2 it had the lowest surface energy, by only 1 to 3%, of 57 endings of 9 low-index faces that aren't polar, each in its smallest cell, at chemical potentials midway between those of the film's equilibria with its two neighbouring solids.", "dft": "Plane-wave PAW DFT in our DFT code. Each adsorbed fragment and each step was calculated alone on a slab about 11 to 14 Å wide. Learned potentials proposed poses and paths, and rev-vdW-DF2 gave the structures and the adsorbates' harmonic vibrations. r²SCAN+rVV10, optB88-vdW and RPBE are single points on those. optB88-vdW is close kin to rev-vdW-DF2, so their agreement shows little. RPBE has no dispersion, and can leave a molecule unbound on those structures, which acts as a false barrier to its landing, so its kinetics means little for bulky precursors.", "network": "The steps were listed by rule: the loss of each ligand, the scissions of small fragments, chosen transfers of H and of ligands, and the ways to volatile products. A step outside that list may be faster. A metal complex or silane that any of our cycles doses is taken only in the pose in which it lands, even where a step makes it on the face. Some have a form that is lower by 0.2 to about 2 eV, so such a step can be far too slow. A larger ligand breaks down only by the one or two routes that a rough search with the learned potential PET-MAD found easiest, and takes H in one order. That choice matters: for one Ru precursor, adding other cycles' carbon fragments cut the growth 7 to 600 times, and the precursor's own deposition thousands of times.", "rates": "Harmonic transition-state theory, on the adsorbates' own modes less a saddle's lowest, with those under 50 cm⁻¹ raised to that, and ideal gases with their full entropy. There's no tunnelling, and equivalent paths count once. Diffusion and a molecule's landing in its adsorbed state are assumed to have no barrier. An atom joins or leaves a solid, with no barrier, as a bare adatom. On a flat face a lone one usually lies well above the solid, so the last ligand may leave more easily at a real step or island. A metal atom can also do so with one of the face's O, as at a kink, and in a further run with one halogen. Either can give etching, which may or may not be real. Where DFT's layers of a compound film's own elements, or of Al or Zn, gather into islands, atoms also pass straight between those and the solids, which can speed etching as well as growth, though a step's values are a lone adatom's. Other atoms first have to leave theirs.", "simulation": "Our own mean-field rate equations, with 15 sites a nm² and nothing fitted to measurements, ran from the clean face for up to 100 cycles. Residues can go on building up for thousands, so even a growth that isn't marked as still changing may later fall, or stop. By-products never return, one with a metal, Si or B but no C or H leaves no faster than its vapour pressure in that functional allows (where it isn't also a reactant, and the calculated solids and 100 Pa of O2 can make it up; RPBE's is often many powers of ten above the others', and can give false etching), and the face keeps its structure. In a cycle, residues stay on top and block the face, and a solid that their chemical potentials favour is only noted. The precursor was also run by itself, on the steps that all its cycles on this face share, and once more with its metal's carbides, nitrides, oxides and phosphides free to grow and one atomic layer of the film within reach. Any carbon of its own can also become graphite, with no barrier, in a third such run, and in no other. In those three its own O, and its N except on a nitride, are crowded as its other fragments are. No other solid has a surface of its own, so the model can miss the growth of an oxide that ends a real window. The cycles ended sooner only where they repeated exactly, or were very slow to integrate. Any others are marked as still changing if their deposit varied by over 5% plus 0.005 atoms a nm² in the last 30, unless they swing. A swing's mean can depend on the time steps. The metal and each calculated compound of the film's two elements can grow, with no barrier to nucleation or to mixing, though a bare metal atom reaches a compound only through its pure solid, and one atomic layer of the earlier film can react in each cycle, or in the whole of a reactant's run by itself. Many windows rest on that depth. Si or B that nothing takes up stays adsorbed, so its dose limits itself by assumption. Bare foreign adatoms that are under 1e-20 a site name no solid, unless the face also holds islands of them, or bare carbon chains.", "crowding": "A fragment's binding weakens as in DFT's layers of it, or of one with the same two or more atoms other than H, and steeply beyond the densest, which a small cell can make too sharp for a large ligand. Any other, and NH3, is raised by the layer's spreading pressure times its van der Waals footprint, and if it's volatile by at most its binding. Any attraction in DFT's layers is left out, unless single atoms gather into islands. A gas with a calculated vapour pressure counts as volatile above 1e-4 Pa, a sharp switch that can itself start or stop the growth. Only this cycle's own layers lend their curves, so another cycle on this face may crowd the same fragment differently. A molecule that may lie on top of the layer takes almost no room, so one that evaporates slowly can pile up past a layer. A metal complex's saddle is raised as its reactants are, and any other by the mean of its two sides. There are no hydrogen bonds between unlike species, so NH3 and H2O are hindered too much. In 5678 of our rev-vdW-DF2 calculations of a fragment or a saddle in a layer of another, made after this rule was chosen, the mean rise was 0.52 eV, and 0.80 eV by this rule, whose mean error was 0.50 eV (77% of the rises' mean size). 40% of those layers were of O, CO, Cl or F, and 75% on pure metals. A full layer can jam, since a step's products need their whole size in it, which can give a false lack of growth. Growth can be very sensitive to those sizes: making one residue 7% smaller cut one cycle's a hundredfold, and giving fragments that differ only in H their own sizes, in place of one, moved some onsets by over 200 K, in several functionals alike. The model also assumes that H crowds only H, that bare metal atoms crowd only each other, that a co-reactant's own O, N, halogen, Si, B, Al or Zn species crowd only each other (but for O beside a halide or oxide precursor), and that all the rest crowd each other. In DFT's layers those groups do crowd each other. The assumption stands in for a real layer's defects and for reactions on top of it, so the groups' amounts can add up to more than a real face holds. One further run has a single group. Where a layer was calculated in two cells, and its lone fragment binds more strongly in the wider one than in the narrower, that gain is left out, as is any smaller repulsion."}, "checks_against_measurements": ["This model missed our pass mark against published processes (70% of each outcome right, and temperatures within 50 K, better than guessing their median and 75% in order). So did an earlier version, whose cases guided its changes. It ran at its own doses, on flat faces, and is fitted to no case, but wasn't built blind to any. Growth counted, self-limited or not, at any temperature that the paper tried, unless one foreign solid stayed favoured. The figures are rev-vdW-DF2's. Its new cases are too few for a pass. Of 6 processes that grew the metal, it grew it in 3, but all of those are just old cases with one more dose. In 6 that grew an oxide or a nitride, it grew no metal, but nothing else either. For 7 precursors, its temperatures of decomposition were a mean 219 K from the published ones (42% of the absolute temperature; +162 K with its sign), or 120 K (23%; +40 K) if their carbon can become graphite, against 85 K for guessing their median. Many of the published ones are only upper bounds, and one is disputed. On the old cases, which are no test of the changes, it grew the metal in 19 of the 24 that did (RPBE in 4, and rev-vdW-DF2 in 2 if every adsorbate crowds every other), and wrongly in 3 of the 11 that didn't. It was off by 78 K (16%; +58 K) in 18 lowest reported temperatures of growth, against 47 K for guessing, and by 267 K (50%; +255 K) in 8 of decomposition, or 126 K (24%; +37 K) with graphite, against 86 K. Temperatures outside 50 to 650 °C count as those ends, and without graphite 9 of the 15 precursors didn't decompose below 650 °C. Most of the processes that grew the metal burn the ligands of Ru, Rh or Ir, and none confirms the model's growth from a chloride, or of a silicide or an aluminide.", "Against the tabulated enthalpies of 26 whole reactions of 12 precursors (halides, carbonyls and RuO₄), for each molecule of precursor, the mean absolute error was 1.57 eV (47% of the mean size) in rev-vdW-DF2, 1.59 (47%) in r²SCAN+rVV10, 1.94 (57%) in optB88-vdW and 1.76 (52%) in RPBE. Every one was too far uphill in every method, so the methods' spread doesn't show this error. VASP repeated three of them in all but RPBE, and was a further 0.05 to 0.36 eV uphill (2% to 13% of the error). In rev-vdW-DF2, 93 differences between them of over 0.3 eV (5.1 on average) were 15% off, and 95% had the right sign. So rev-vdW-DF2 missed our pass mark (0.5 eV and 15%). For 3 that burn two precursors' ligands, the mean absolute error was 5.53 eV (8.9% of the mean size) in rev-vdW-DF2, 4.46 (7.1%) in r²SCAN+rVV10, 5.67 (9.1%) in optB88-vdW and 4.88 (7.8%) in RPBE. So rev-vdW-DF2 missed our pass mark (the same).", "Against 15 barriers of small molecules on Ru, Rh, Ir and NiAl, derived from measurements (three are those of functionals that match molecular beams, one of them RPBE), the mean absolute error was 0.41 eV (46% of the mean size) in rev-vdW-DF2, 0.50 (55%) in r²SCAN+rVV10, 0.35 (39%) in optB88-vdW and 0.16 (18%) in RPBE. On average rev-vdW-DF2 put the 7 from the gas 0.56 eV (77%) too low, the 5 splittings on the surface 0.29 eV (31%) too low and the 3 recombinations 0.28 eV (22%) too high. In rev-vdW-DF2, 29 differences between them of over 0.2 eV (0.87 on average) were 58% off, and 86% had the right sign. So rev-vdW-DF2 missed our pass mark (0.2 eV and 25%, with differences under 50% off and 85% right in sign). RPBE met it. Trends between faces are barely tested. No measured case had a halogen, a precursor or a large ligand, or was on Mo or a silicide.", "Against 9 binding energies of H, O and small molecules on Ru, Rh and Ir, derived from measurements, the mean absolute error was 0.33 eV (29% of the mean size) in rev-vdW-DF2, 0.49 (43%) in r²SCAN+rVV10, 0.33 (29%) in optB88-vdW and 0.29 (25%) in RPBE. In rev-vdW-DF2, all of them were too strong. RPBE's error is mostly that of NH₃ and two alkanes, which it binds too weakly or not at all. In rev-vdW-DF2, 7 differences between them of over 0.2 eV (0.61 on average) were 25% off, and 100% had the right sign. So rev-vdW-DF2 missed our pass mark (0.2 eV and 25%, with differences under 50% off and 85% right in sign). Trends between faces are barely tested. No measured case had a halogen, a precursor or a large ligand, or was on Mo or a compound."], "this_network": {"fragments": 89, "steps": {"with a saddle": 128, "with an estimated top": 2, "dropped, since a fragment of theirs falls apart by itself": 1}, "layers": 18}, "how_steps_are_given": "Each functional's list is the reaction energy and the barrier (electronic, in eV), and log10 of the rate constant per second at 200, 300 and 400 °C. All are for the bare face, and count from reactants that lie apart, so crowding changes them. A rate is the constant times each reactant's coverage, and a landing's is for one site at its dose's pressure. The bonds and the prefactor are rev-vdW-DF2's, and the prefactor goes with the electronic barrier at 300 °C. The lists of fastest steps rank only scissions, chosen transfers and desorption, and not additions or most other reverse steps, which may be faster.", "cycle": {"simulation": "rev-vdW-DF2's at 125 °C", "outcome": "self-limited growth, off the film's composition", "its last cycle's balance for each Ni atom, to two figures, without traces but with side reactions, which an endless supply of gas can make huge": "Ni(iPr-amd)2(g) → 0.98 Ni(s) + 2 CH3CH(CH3)NC(CH3)NC(CH3)CH3(g) + 0.99 H2(g)", "route": "One closed route along that cycle's net flows, for one unit of Ni. Others run beside it, so its net reaction needn't be the balance. On balance this route takes up no SiCl4 and H2.", "net": {"reaction": "Ni(iPr-amd)2(g) → Ni(s) + 2 CH3CH(CH3)NC(CH3)NC(CH3)CH3(g) + H2(g)", "electronic energy, and free energy at 200, 300 and 400 °C with each gas at 1 bar, in eV": {"rev-vdW-DF2": [0.79, -1.23, -1.58, -1.93], "r²SCAN+rVV10": [1.05, -0.97, -1.32, -1.67], "optB88-vdW": [0.88, -1.14, -1.49, -1.84], "RPBE": [0.09, -1.93, -2.29, -2.64]}, "agreement": "The functionals agree on the sign at 300 °C, where they differ by up to 0.97 eV, or 58% of its mean size.", "by_other_methods": {"about": "Enthalpy at 298 K, partly from measurement. The gases and the solid's free atoms are in each method, in Gaussians, with rev-vdW-DF2's vibrations. The atoms condense by their elements' measured enthalpies of sublimation (CRC Handbook, 2000), and a compound forms from its elements in rev-vdW-DF2. It has no spin–orbit coupling, whose lowering of a heavy atom would put deposition further downhill. No rate or simulation uses it. Against the tabulated enthalpies of 12 reductions of gaseous halides and oxides by H₂, the mean absolute error was 0.46 eV (20% of the mean size) in ωB97M-V, 0.55 (23%) in ωB97M(2) and 0.35 (15%) in CCSD(T). So ωB97M-V missed our pass mark (0.5 eV and 15%). On the 26 reactions by which the slabs' methods were checked, the mean absolute error was 0.72 eV (21% of the mean size) in ωB97M-V, 0.85 (25%) in ωB97M(2) and 0.32 (9.4%) in CCSD(T). On the 3 that burn ligands, the mean absolute error was 1.68 eV (2.7% of the mean size) in ωB97M-V, 1.68 (2.7%) in ωB97M(2) and 0.32 (2.1%) in CCSD(T) (on the 1 that gave a value). No scored case had Rh or Ir. The double hybrid ωB97M(2) can break down on Ni and Co complexes: it gives 4.0 eV for Ni(CO)4 → Ni + 4 CO, over twice CCSD(T)'s 1.9. No scored case had Co.", "enthalpy_at_25_°C_eV": {"ωB97M-V": 0.58, "ωB97M(2)": 0.9}}}, "doses": [{"dose": "Ni(iPr-amd)2", "sum": "Ni(iPr-amd)2(g) → Ni(s) + 2 CH3CH(CH3)NC(CH3)NC(CH3)CH3(g) + H2(g)", "steps": [{"step": "Ni(iPr-amd)2(g) → Ni(iPr-amd)2*", "rev-vdW-DF2": [-3.2, 0.0, 3.6, 3.6, 3.6], "r²SCAN+rVV10": [-3.63, 0.0, 3.6, 3.6, 3.6], "optB88-vdW": [-3.41, 0.0, 3.6, 3.6, 3.6], "RPBE": [0.15, 0.15, -7.3, -6.9, -6.6]}, {"step": "Ni(iPr-amd)2* → Ni(iPr-amd)* + iPr-amd*", "note": "Its top is the highest of several saddles.", "rev-vdW-DF2": [-1.84, 7.5, 8.6, 9.4], "r²SCAN+rVV10": [-1.83, 0.83, 5.0, 6.5, 7.6], "optB88-vdW": [-1.7, 7.5, 8.6, 9.3], "RPBE": [-1.78, 0.37, 9.9, 10.5, 11.0], "bonds_at_the_saddle": "Ni–N 3.41 Å", "log10_prefactor": 13.8}, {"step": "Ni(iPr-amd)* → Ni(CH3CH(CH3)NC(CH3)NC(CH3)CH3)* + H*", "times": "2", "rev-vdW-DF2": [0.1, 0.62, 8.6, 9.6, 10.2], "r²SCAN+rVV10": [0.09, 0.62, 8.6, 9.5, 10.2], "optB88-vdW": [0.21, 0.74, 7.3, 8.5, 9.3], "RPBE": [-0.22, 0.25, 12.5, 12.8, 13.0], "bonds_at_the_saddle": "C–H 1.55 Å", "log10_prefactor": 15.0}, {"step": "Ni(CH3CH(CH3)NC(CH3)NC(CH3)CH3)* → Ni* + CH3CH(CH3)NC(CH3)NC(CH3)CH3*", "times": "2", "rev-vdW-DF2": [0.13, 0.27, 9.4, 10.0, 10.3], "r²SCAN+rVV10": [0.21, 0.33, 8.8, 9.4, 9.8], "optB88-vdW": [0.09, 0.23, 9.8, 10.3, 10.6], "RPBE": [0.13, 0.35, 8.5, 9.2, 9.7], "bonds_at_the_saddle": "Ni–N 2.71 Å", "log10_prefactor": 12.3}, {"step": "Ni* + iPr-amd* → Ni(iPr-amd)*", "rev-vdW-DF2": [-0.05, 0.47, 7.7, 8.5, 9.2], "r²SCAN+rVV10": [-0.2, 0.39, 8.6, 9.3, 9.8], "optB88-vdW": [0.04, 0.56, 6.8, 7.8, 8.5], "RPBE": [0.25, 0.45, 8.0, 8.8, 9.4], "bonds_at_the_saddle": "Ni–N 2.84 Å", "log10_prefactor": 12.7}, {"step": "CH3CH(CH3)NC(CH3)NC(CH3)CH3* → CH3CH(CH3)NC(CH3)NC(CH3)CH3(g)", "times": "2", "rev-vdW-DF2": [2.45, 2.45, -5.5, -1.1, 2.0], "r²SCAN+rVV10": [2.8, 2.8, -9.2, -4.1, -0.6], "optB88-vdW": [2.47, 2.47, -5.7, -1.2, 1.9], "RPBE": [0.6, 0.6, 13.0, 13.1, 13.1], "log10_prefactor": 20.5}, {"step": "2 H* → H2*", "rev-vdW-DF2": [-0.04, 0.4, 9.3, 10.1, 10.7], "r²SCAN+rVV10": [-0.05, 0.37, 9.7, 10.4, 10.9], "optB88-vdW": [-0.09, 0.4, 9.4, 10.2, 10.7], "RPBE": [-0.01, 0.47, 8.7, 9.6, 10.2], "bonds_at_the_saddle": "H–H 1.59 Å", "log10_prefactor": 13.7}, {"step": "H2* → H2(g)", "rev-vdW-DF2": [0.58, 0.58, 9.0, 9.9, 10.6], "r²SCAN+rVV10": [0.73, 0.73, 7.4, 8.6, 9.5], "optB88-vdW": [0.52, 0.52, 9.7, 10.5, 11.1], "RPBE": [0.37, 0.37, 11.2, 11.7, 12.1], "log10_prefactor": 15.0}, {"step": "Ni* → Ni(s)", "reaction_energy_eV": {"rev-vdW-DF2": -0.06, "r²SCAN+rVV10": -0.2, "optB88-vdW": -0.02, "RPBE": 0.08}}]}]}, "competing_reactions": {"fastest_steps_of_each_reactant_and_ligand": {"Ni(iPr-amd)2*": [{"step": "Ni(iPr-amd)2* → Ni(iPr-amd)* + iPr-amd*", "values": "as above"}, {"step": "Ni(iPr-amd)2* → Ni(CH3CH(CH3)NC(CH3)NC(CH3)CH3)(iPr-amd)* + H*", "rev-vdW-DF2": [-0.75, 0.9, 4.4, 5.8, 6.9], "r²SCAN+rVV10": [-0.74, 0.92, 4.2, 5.7, 6.7], "optB88-vdW": [-0.54, 0.97, 3.7, 5.2, 6.3], "RPBE": [-0.34, 1.11, 2.2, 4.0, 5.3], "bonds_at_the_saddle": "C–H 1.70 Å", "log10_prefactor": 13.7}, {"step": "Ni(iPr-amd)2* + H* → Ni(iPr-amd)* + HiPr-amd*", "note": "Its top isn't a converged saddle, but is held where a learned potential's was.", "rev-vdW-DF2": [-1.86, 0.6, 2.9, 4.6], "r²SCAN+rVV10": [-1.86, 1.45, -0.6, 1.9, 3.7], "optB88-vdW": [-1.7, 1.45, -0.6, 1.9, 3.7], "RPBE": [-1.98, 1.58, -2.0, 0.7, 2.7], "log10_prefactor": 14.6}, {"step": "Ni(iPr-amd)2* → Ni(iPr-amd)2(g)", "rev-vdW-DF2": [3.2, 3.2, -11.6, -5.8, -1.7], "r²SCAN+rVV10": [3.63, 3.63, -16.3, -9.6, -5.0], "optB88-vdW": [3.41, 3.41, -13.9, -7.7, -3.3], "RPBE": [-0.15, 0.0, 13.0, 13.1, 13.1], "log10_prefactor": 22.3}], "SiCl4*": [{"step": "SiCl4* → SiCl3* + Cl*", "rev-vdW-DF2": [-1.15, 0.4, 8.4, 9.1, 9.6], "r²SCAN+rVV10": [-1.18, 0.45, 7.9, 8.7, 9.3], "optB88-vdW": [-1.1, 0.44, 8.0, 8.8, 9.3], "RPBE": [-1.02, 0.5, 7.3, 8.2, 8.8], "bonds_at_the_saddle": "Si–Cl 2.08 Å", "log10_prefactor": 12.6}, {"step": "SiCl4* → SiCl4(g)", "rev-vdW-DF2": [0.95, 0.95, 6.8, 8.4, 9.4], "r²SCAN+rVV10": [1.14, 1.14, 4.7, 6.6, 8.0], "optB88-vdW": [0.99, 0.99, 6.4, 8.0, 9.1], "RPBE": [-0.09, 0.0, 13.0, 13.1, 13.1], "log10_prefactor": 16.7}], "H2*": [{"step": "H2* → 2 H*", "rev-vdW-DF2": [0.04, 0.44, 9.3, 10.0, 10.5], "r²SCAN+rVV10": [0.05, 0.41, 9.6, 10.2, 10.7], "optB88-vdW": [0.09, 0.48, 8.9, 9.6, 10.2], "RPBE": [0.01, 0.48, 8.9, 9.7, 10.2], "bonds_at_the_saddle": "H–H 1.59 Å", "log10_prefactor": 13.9}, {"step": "H2* → H2(g)", "values": "as above"}], "iPr-amd*": [{"step": "iPr-amd* → CH3CH(CH3)NC(CH3)NC(CH3)CH3* + H*", "rev-vdW-DF2": [0.19, 0.95, 4.9, 6.4, 7.4], "r²SCAN+rVV10": [0.11, 0.83, 6.1, 7.4, 8.3], "optB88-vdW": [0.34, 1.12, 3.0, 4.9, 6.1], "RPBE": [0.17, 0.93, 5.0, 6.5, 7.5], "bonds_at_the_saddle": "C–H 1.49 Å", "log10_prefactor": 14.7}]}, "the_precursor_alone": {"about": "One dose and purge of the precursor on the clean face at 400 °C, in rev-vdW-DF2's simulation.", "gases_given_off_less_taken_up_per_nm2": {"CH3CH(CH3)NC(CH3)NC(CH3)CH3(g)": 1300, "H2(g)": 760, "Ni(iPr-amd)2(g)": -680, "C2H2(g)": 51, "HCN(g)": 37, "CH2CNH(g)": 0.39, "CH3C(CH2)NC(CH3)NC(CH3)CH3(g)": 0.051}, "left_on_each_nm2": {"C2*": 4.9, "Ni*": 3.9}, "one_of_its_routes": "Ni(iPr-amd)2(g) → Ni(s) + 2 CH3CH(CH3)NC(CH3)NC(CH3)CH3(g) + H2(g)", "steps": [{"step": "Ni(iPr-amd)2(g) → Ni(iPr-amd)2*", "values": "as above"}, {"step": "Ni(iPr-amd)2* → Ni(iPr-amd)* + iPr-amd*", "values": "as above"}, {"step": "Ni(iPr-amd)* → Ni(CH3CH(CH3)NC(CH3)NC(CH3)CH3)* + H*", "times": "2", "values": "as above"}, {"step": "Ni(CH3CH(CH3)NC(CH3)NC(CH3)CH3)* → Ni* + CH3CH(CH3)NC(CH3)NC(CH3)CH3*", "times": "2", "values": "as above"}, {"step": "Ni* + iPr-amd* → Ni(iPr-amd)*", "values": "as above"}, {"step": "CH3CH(CH3)NC(CH3)NC(CH3)CH3* → CH3CH(CH3)NC(CH3)NC(CH3)CH3(g)", "times": "2", "values": "as above"}, {"step": "2 H* → H2*", "values": "as above"}, {"step": "H2* → H2(g)", "values": "as above"}, {"step": "Ni* → Ni(s)", "values": "as above"}]}, "by_thermodynamics": {"about": "Each reactant's most favourable overall reaction by itself or with the film, whatever its rate, among the calculated solids and this network's gases, by rev-vdW-DF2's free energy at 300 °C.", "Ni(iPr-amd)2": {"reaction": "15 Ni2Si(s) + Ni(iPr-amd)2(g) → Ni31Si12(s) + Si3N4(s) + 15/2 C(s) + 17/2 CH4(g)", "electronic energy, and free energy at 200, 300 and 400 °C with each gas at 1 bar, in eV": {"rev-vdW-DF2": [-9.05, -14.15, -15.05, -15.93], "r²SCAN+rVV10": [-9.67, -14.78, -15.68, -16.55], "optB88-vdW": [-9.97, -15.07, -15.97, -16.85], "RPBE": [-8.46, -13.56, -14.46, -15.34]}, "agreement": "The functionals agree on the sign at 300 °C, where they differ by up to 1.51 eV, or 10% of its mean size."}, "SiCl4": "none", "H2": "none"}, "decomposition_in_the_gas": {"method": "Single points in Gaussian bases in our DFT code, on PBE0-D3(BJ) structures, for the single steps that a search with the learned potential OrbMol-v2 found likeliest. Saddles have transition-state theory's rates, and bonds that break without one a ceiling, from rejoining at every collision. The rates are for 10 Pa of the vapour in 100 Pa of N2, and are forward ones alone, so less is lost where the products rejoin. Surfaces, chains and routes of several steps aren't counted, and can be far faster. Against 5 measured rates of silanes' and aluminium alkyls' eliminations at high pressure, the rates were off by a mean factor of 18.1 in ωB97M-V, 19.8 in PBE0-D3(BJ) and 86.0 in r²SCAN-D4. As free-energy barriers, in ωB97M-V, 8 differences between them of over 0.2 eV (0.68 on average) were 29% off, and 100% had the right sign. So ωB97M-V missed our pass mark (tenfold, with differences under 50% off and 85% right in sign). No transition metal's rate was checked, nor the slowing at low pressure. These rates aren't in the simulation.", "Ni(iPr-amd)2": {"no_result": "It isn't given here."}, "SiCl4": {"fastest_at_400_°C": "SiCl4 → SiCl3 + Cl", "log10 of a ceiling on the calculated channels' forward rate per second at 200, 300 and 400 °C": {"ωB97M-V": [-33.7, -25.2, -19.3], "PBE0-D3(BJ)": [-31.8, -23.6, -18.0], "r²SCAN-D4": [-31.6, -23.5, -17.9], "ωB97M(2)": [-33.3, -24.9, -19.1], "CCSD(T)": [-32.7, -24.4, -18.6]}}, "H2": {"fastest_at_400_°C": "H2 → 2 H", "log10 of a ceiling on the calculated channels' forward rate per second at 200, 300 and 400 °C": {"ωB97M-V": [-39.8, -31.6, -25.8], "PBE0-D3(BJ)": [-38.0, -30.1, -24.5], "r²SCAN-D4": [-39.4, -31.3, -25.6], "ωB97M(2)": [-39.8, -31.6, -25.8], "CCSD(T)": [-40.2, -31.9, -26.1]}}}}, "simulated_growth": {"about": "Simulated every 25 °C. Growth is the metal's atoms a nm² in the last cycle, and counts from 0.15. It's unlimited, as in chemical vapour deposition, if it's over 30 or if a dose of the precursor by itself still deposits over a quarter as much after 200 to 1,900 s of it, on the shared steps, which lack any traps or routes that this cycle's add. That deposit may then still be changing, by tenfold or more. What one reactant deposits otherwise is named at about that share, and etching is a net loss of the metal. Such rates assume an endless supply of gas. Self-limited growth needn't be saturated, since the cycle may clear the residues that stop a reactant by itself. A window is where growth is self-limited, the metal's share of the deposit is within 9 at.% of the film's, the precursor doesn't go on depositing with its residues, and no foreign solid is named. One is named only if it's favoured at the end of every dose (in unlimited growth, of the precursor's), among the elements and the incomplete set of compounds, nearly all binary, that were calculated. The face also has to hold over one atom a nm² of each of its foreign elements, even if only in whole ligands, so a solid may be favoured within a window too. Of several, the one that gains most for each of its atoms is named, though another may be more stable. All four functionals put every checked deposition from a halide, a carbonyl or RuO4 too far uphill, by about half of its enthalpy's mean size, so a lack of growth, or etching, may be false even where they agree.", "doubt": "Any metal from the precursor by itself grows at this compound face's rates, though it would soon cover the face, so such growth may be false. The precursor's carbon has no sink in the model's main runs, so any that stays shuts the face, and limits the growth by assumption. A lack of deposition by the precursor alone, or a window's upper end, is therefore no sign that it's stable. In the other limit, if its carbon can also become graphite with no barrier, which may be too easy, the precursor alone first goes on depositing at 200 °C in rev-vdW-DF2. Only bare C atoms and chains become graphite, so any other fragments can jam the face, and delay that by over 100 K.", "rev-vdW-DF2": {"outcomes": {"50 to 150 °C": "self-limited growth, off the film's composition", "175 °C": "self-limited growth, off the film's composition, with solid C favoured", "200 to 375 °C": "unlimited growth, off the film's composition, with solid C favoured", "400 to 650 °C": "unlimited growth, off the film's composition, with solid C favoured; the precursor by itself deposits more if its residues can form Ni3C (which is unstable to its elements at 300 °C, and so stands for an impure film)"}, "°C": [100, 150, 200, 250, 300, 350, 400], "Ni in a cycle": [17, 28, 31, 42, 38, 170, 680], "Si in a cycle": [0.03, 0.38, 0.57, 1.0, 1.6, 1.7, 1.7], "Ni from the precursor alone, with no sink for its carbon": [0.029, 0.029, 0.65, 10, 73, 220, 700], "the same if its residues can form solids": [0.029, 0.031, 0.86, 12, 66, 240, 880], "Ni from the precursor alone, if its residues can form solids, and its carbon graphite, with no barrier": [0.029, 0.032, 0.86, 12, 47, 230, 900], "C left in broken ligands by its first dose": [16, 15, 16, 15, 14, 9.9, 9.8]}, "r²SCAN+rVV10": {"outcomes": {"50 to 150 °C": "no growth of Ni2Si", "175 to 200 °C": "no growth of Ni2Si, with solid Si3N4 favoured", "225 °C": "self-limited growth, with solid Si3N4 favoured; a dose converts or removes nearly all of the main solid within reach, so the amounts may depend on that assumed depth", "250 °C": "self-limited growth, with solid Si3N4 favoured", "275 to 350 °C": "unlimited growth, with solid C favoured; the precursor by itself deposits more if its residues can form Ni3C (which is unstable to its elements at 300 °C, and so stands for an impure film)", "375 to 625 °C": "unlimited growth, off the film's composition, with solid C favoured; the precursor by itself deposits more if its residues can form Ni3C (which is unstable to its elements at 300 °C, and so stands for an impure film)", "650 °C": "unlimited growth, with solid C favoured; the precursor by itself deposits more if its residues can form Ni3C (which is unstable to its elements at 300 °C, and so stands for an impure film)"}, "°C": [100, 150, 200, 250, 300, 350, 400], "Ni in a cycle": [0.061, 0.14, 0.14, 0.69, 1.6, 3.9, 17], "Si in a cycle": [0.031, 0.069, 0.081, 0.44, 0.88, 1.9, 1.8], "Ni from the precursor alone, with no sink for its carbon": [0, 0, 0, 0.086, 1.2, 5.8, 17], "the same if its residues can form solids": [0, 0, 0, 0.14, 1.5, 8.4, 22], "Ni from the precursor alone, if its residues can form solids, and its carbon graphite, with no barrier": [0, 0, 0, 0.13, 1.4, 7.8, 40], "earlier_cycles_that_did_grow_where_the_last_doesn't,_if_ten_or_more": {"175 °C": 11}, "C left in broken ligands by its first dose": [16, 16, 15, 15, 15, 12, 13], "at_200_°C_where_the_cycles_give_no_growth": {"left_on_each_nm2": {"Si*": 2.0, "SiCl2*": 1.9, "SiCl*": 1.6, "CH2C(CH)NC(CH3)NC(CH2)CH2*": 1.6}, "most_limiting_step": "CH3CH(CH3)NC(CH3)NC(CH3)CH3* → CH3CH(CH3)NC(CH3)NC(CH3)CH3(g), in the dose and purge of Ni(iPr-amd)2. Its barrier on the bare face is 2.80 eV. Made ten times faster both ways, it raises the growth a few cycles later from 0.14 to 0.52, the most of 33 tried that pile up no residue. Over the last 20 of 200 more cycles the mean growth is 0.66 with that haste, and 0.14 without."}}, "optB88-vdW": {"outcomes": {"50 to 75 °C": "unlimited growth, off the film's composition", "100 to 650 °C": "unlimited growth, off the film's composition, with solid C favoured"}, "°C": [100, 150, 200, 250, 300, 350, 400], "Ni in a cycle": [330, 110, 40, 45, 110, 480, 2000], "Si in a cycle": [0.0097, 0.2, 0.64, 1.2, 1.7, 1.8, 1.8], "Ni from the precursor alone, with no sink for its carbon": [12, 4.7, 3.7, 28, 180, 510, 2000], "Ni from the precursor alone, if its residues can form solids, and its carbon graphite, with no barrier": [12, 4.7, 3.7, 28, 190, 500, 2100], "C left in broken ligands by its first dose": [18, 18, 18, 18, 18, 8.5, 7.9]}, "RPBE": {"outcomes": {"50 to 575 °C": "no growth of Ni2Si", "600 to 650 °C": "etching"}, "°C": [100, 150, 200, 250, 300, 350, 400], "Ni in a cycle": [0, 0, 0, 0, 0, 0, 0], "Si in a cycle": [0, 0, 0, 0, 0, 0, 0], "Ni from the precursor alone, with no sink for its carbon": [0, 0, 0, 0, 0, 0, 0], "Ni from the precursor alone, if its residues can form solids, and its carbon graphite, with no barrier": [0, 0, 0, 0, 0, 0, 0], "C left in broken ligands by its first dose": [0, 0, 0, 0, 0, 0, 0], "at_400_°C_where_the_cycles_give_no_growth": {"left_on_each_nm2": {"Si*": 1.3}}}, "rev-vdW-DF2, if every adsorbate crowds every other": {"50 to 125 °C": "unlimited growth, off the film's composition", "150 to 600 °C": "unlimited growth, off the film's composition, with solid C favoured", "625 to 650 °C": "unlimited growth, off the film's composition, with solid C favoured; the precursor by itself deposits more if its residues can form Ni3C (which is unstable to its elements at 300 °C, and so stands for an impure film)"}, "rev-vdW-DF2, if a metal atom can join or leave the film with one halogen, as at a kink": {"50 to 150 °C": "self-limited growth, off the film's composition", "175 °C": "self-limited growth, off the film's composition, with solid C favoured", "200 to 375 °C": "unlimited growth, off the film's composition, with solid C favoured", "400 to 650 °C": "unlimited growth, off the film's composition, with solid C favoured; the precursor by itself deposits more if its residues can form Ni3C (which is unstable to its elements at 300 °C, and so stands for an impure film)"}}, "one_simulated_cycle": {"about": "Cycle 100 of rev-vdW-DF2's simulation at 125 °C, on each nm². Only the largest amounts are given.", "doses": [{"dose": "Ni(iPr-amd)2", "gases_given_off_less_taken_up": {"CH3CH(CH3)NC(CH3)NC(CH3)CH3(g)": 41, "H2(g)": 21, "Ni(iPr-amd)2(g)": -20}, "left_after_its_purge": {"Ni*": 2.7, "NiCl*": 2.5, "NiCl2*": 1.7, "CH2C(CH2)NC(CH3)NC(CH2)CH2*": 1.1, "CH2C(CH)NC(CH3)NC(CH2)CH2*": 0.75, "Cl*": 0.05}, "change_in_solids": {"Ni(s)": 20}}, {"dose": "SiCl4", "gases_given_off_less_taken_up": {"H2(g)": 0.15, "SiCl4(g)": -0.14}, "left_after_its_purge": {"Ni*": 2.7, "NiCl2*": 2.4, "NiCl*": 1.6, "CH2C(CH)NC(CH3)NC(CH2)CH2*": 1.0, "CH2C(CH2)NC(CH3)NC(CH2)CH2*": 0.86, "Cl*": 0.061}, "change_in_solids": {"Ni(s)": -0.23, "Ni3Si(s)": 0.084}}, {"dose": "H2", "gases_given_off_less_taken_up": {"H2(g)": -0.93, "HCl(g)": 0.57, "CH3CH(CH3)NC(CH3)NC(CH3)CH3(g)": 0.17, "CH3C(CH2)NC(CH3)NC(CH3)CH3(g)": 0.033}, "left_after_its_purge": {"Ni*": 2.7, "NiCl*": 2.5, "NiCl2*": 1.7, "CH2C(CH2)NC(CH3)NC(CH2)CH2*": 1.0, "CH2C(CH)NC(CH3)NC(CH2)CH2*": 0.69, "Cl*": 0.05}, "change_in_solids": {"Ni(s)": -0.17}}]}, "simulated_window_up_to_400_°C": {"rev-vdW-DF2": "none", "r²SCAN+rVV10": "none", "optB88-vdW": "none", "RPBE": "none", "agreement": "No functional has one.", "rev-vdW-DF2, if every adsorbate crowds every other": "none", "rev-vdW-DF2, if a metal atom can join or leave the film with one halogen, as at a kink": "none", "self-limited growth, without the window's other conditions": {"rev-vdW-DF2": "50 to 175 °C", "r²SCAN+rVV10": "225 to 250 °C", "optB88-vdW": "none", "RPBE": "none"}}}